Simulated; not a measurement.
{"formula": "Zr2CoRu", "space_group": "Fm-3m", "property": "Bader charges", "method": {"name": "r²SCAN, with Bader's analysis of the density", "program": "our DFT code", "known_error": "In our tests on over 100 crystals, our DFT code's and VASP's mean charges of an element differed by 0.01 e in the median, and by about 0.3 e at most, in perchlorates, where our DFT code's match a calculation with all the electrons."}, "notes": ["A Bader charge is not an oxidation state: in a salt it's usually smaller, and in an alloy it also counts how the atoms share the space.", "Our own script averages the atoms' charges, and gives any maximum of the density on a bond between two like atoms of a non-metal or metalloid to those atoms.", "Electrons between the atoms, as in an electride, count as an atom's unless the density has a maximum there.", "The remaining notes are on the crystal's structure and ground state.", "r²SCAN puts the magnetic metals Cr, Fe and Co too low in energy beside many of their compounds, so one that has been made can seem unstable, most of all where that element is among its competing phases.", "r²SCAN can give a metal moments that are too large, or that the real one lacks, and can choose the wrong order."], "structure": {"cell": {"a": 6.481}, "sites": [["Zr", "8c", 0.25, 0.25, 0.25], ["Co", "4a", 0, 0, 0], ["Ru", "4b", 0.5, 0.5, 0.5]], "relaxed_in": "r²SCAN", "starting_structure": "a calculated one from the Alexandria database"}, "values": {"mean_charges_e": {"Zr": 1.46, "Co": -0.96, "Ru": -1.96}, "mean_basin_volumes_Å3": {"Zr": 13.7, "Co": 17.1, "Ru": 23.5}}, "ground_state": {"method": "r²SCAN", "program": "our DFT code", "energy_above_hull_meV_per_atom": 25, "magnetic_order": "ferromagnetic"}, "run_times": {"this_property": ["Our DFT code, r²SCAN single point with Bader charges (4 atoms, 15×15×15 k-mesh, spin-polarised): 59 s on 4 vCPUs (Intel Xeon)."]}}